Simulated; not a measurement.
{"formula": "CsBePuS3", "space_group": "P2_1/m", "property": "band gap", "method": {"name": "HSE06, without phonons or spin–orbit coupling", "program": "dft", "known_error": "We have no test on such magnets, and in our tests on four magnetic dioxides of actinides HSE06 missed the measured gap by 0.3 eV on average."}, "notes": ["HSE06 with spin–orbit coupling isn't set up here for magnets.", "Spin–orbit coupling, which is left out, splits a partly filled f shell, and may change this gap markedly.", "The remaining notes are on the crystal's structure and ground state.", "A partly filled 5f shell has several states in r²SCAN, and a calculation can end in one that is up to 0.1 eV per atom above the lowest, with another gap and another ranking of the magnetic orders.", "r²SCAN puts the filled 5f levels of plutonium too high and the empty ones too low, so the real gap may be much wider than r²SCAN's.", "r²SCAN+rVV10 can choose the wrong magnetic order, or give one to a crystal that really has none."], "caution": "The crystal's structure or ground state is in some doubt; see the notes after the results.", "values": {"band_gap_eV": 2.3, "gap_type": "direct", "valence_top_at": "Γ", "conduction_bottom_at": "Γ", "least_direct_gap_eV": 2.3, "band_gap_with_spin_orbit_eV": null}, "structure": {"cell": {"a": 9.35, "b": 3.936, "c": 9.59, "beta": 110.1}, "sites": [["Cs", "2e", 0.2404, 0.25, 0.2051], ["Be", "2e", 0.6073, 0.25, 0.0719], ["Pu", "2e", 0.152, 0.25, 0.6686], ["S", "2e", 0.4666, 0.25, 0.8483], ["S", "2e", 0.8384, 0.25, 0.1219], ["S", "2e", 0.8392, 0.25, 0.5297]], "relaxed_in": "r²SCAN+rVV10", "starting_structure": "a calculated one from the Alexandria database"}, "ground_state": {"method": "r²SCAN+rVV10", "program": "dft", "energy_above_hull_meV_per_atom": 60, "band_gap_eV": 0.69, "band_gap_with_spin_orbit_eV": 0.48, "magnetic_order": "ferromagnetic", "kind_of_order_is_decided_in_this_method": false}, "notes_on_the_results": {"notes": ["Both edges belong to the majority spin.", "The remaining notes are on the crystal's structure and ground state.", "The ground state's moments on plutonium are the spins alone, without the orbital moments that spin–orbit coupling brings. The real moments on plutonium, and their order, may be quite different, or they may vanish.", "The magnetic order is undecided, since the lowest states are too close to rank with confidence."]}, "run_times": {"this_property": ["HSE06 single point with band energies, 2 runs (12 atoms, 30 k-points, bands at 10 k-points, spin-polarised): 6.2 to 8.8 min each on 16 vCPUs.", "PBEsol+U single point, 2 runs (12 atoms, 12 k-points, spin-polarised): 15 to 26 s each on 4 vCPUs (Intel Xeon).", "PBEsol+U search for the lowest filling of the orbitals (12 atoms, 12 k-points, spin-polarised, light settings): 75 s on 4 vCPUs (Intel Xeon).", "Together these used 4.1 vCPU-hours."]}}